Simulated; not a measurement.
{"formula": "MnV3(PO4)6", "space_group": "P1", "property": "relaxed structure and formation energy", "method": {"name": "r²SCAN+U (U = 1.7 eV on Mn and 1 eV on V)", "program": "dft", "known_error": "On oxides and halides with a U in our tests, it missed measured formation enthalpies by 0.03 eV per atom and volumes by 1% on average. Its competing phases and elements may have used any of our builds. Put on one zero, their energies agreed within 0.13 meV per atom in nine of ten, but about one magnetic run in fifty ended in another state."}, "notes": ["The hull is built from a list of measured and predicted phases of these elements, in the same method. Most of those were relaxed by a learned potential and then loosely by DFT, which in a few left the potential's cell as it was.", "The energies of the metals with a U, and of O₂, F₂ and Cl₂, each have a shift that is fitted to measured formation enthalpies.", "A label such as V1 counts that element's sites, in the structure's order.", "The formation energy is relative to Mn's fitted energy, V's fitted energy, black P (measured enthalpies usually start from red P or else from white P, which lies higher) and O₂'s fitted energy.", "In our tests on oxides, the gap in r²SCAN with a U missed measured ones by 0.5 eV on average, and was about as often too wide as too narrow.", "r²SCAN+U can choose the wrong magnetic order, or give one to a crystal that really has none.", "With a U, an order of the d orbitals can distort a crystal far more than it really does."], "caution": "Some of these results are doubtful; see the notes after them.", "values": {"formation_energy_eV_per_atom": -2.344, "energy_above_hull_meV_per_atom": 34, "band_gap_eV": 0.71, "gap_is_direct": false, "least_direct_gap_eV": 0.75, "density_g_per_cm3": 3.07, "volume_Å3_per_atom": 12.35, "magnetic_order": "ferromagnetic", "kind_of_order_is_decided_in_this_method": false, "net_moment_μB_per_formula_unit": 4.0, "dimensions_of_bonding": 3, "is_polar": true, "nearest_neighbours_Å": {"P–O": 1.51, "V–O": 1.81, "Mn–O": 1.87}, "neighbours": {"Mn": "6 O (1 at 1.87, 2 at 1.88 and 3 at 1.90 Å) [MnO₆ octahedron]", "V1": "6 O at 1.85 to 1.94 Å [VO₆ octahedron, angles 88 to 94°]", "V2 and V3": "6 O at 1.81 to 1.90 Å [VO₆ octahedron, angles 87 to 93°]", "P1, P2, P3, P4, P5 and P6": "4 O at 1.51 to 1.55 Å", "O1, O2, O4, O5, O8, O9, O10, O11, O12, O13, O14, O15, O16, O17, O18, O19, O21 and O24": "1 P at 1.51 to 1.55 Å and 1 V at 1.81 to 1.94 Å (P–O–V 137 to 160°)", "O3, O6, O7, O20, O22 and O23": "1 P at 1.52 to 1.53 Å and 1 Mn at 1.87 to 1.90 Å (P–O–Mn 137 to 142°)"}, "lowest_mixture_of_other_formulas": [{"formula": "VO(PO4)", "space_group": "P4/n", "share_of_atoms": 0.618, "formation_energy_eV_per_atom": -2.397, "structure_is_from": "the Materials Project"}, {"formula": "MnP3O9", "space_group": "Pccn", "share_of_atoms": 0.382, "formation_energy_eV_per_atom": -2.347, "structure_is_from": "the Materials Project"}], "energy_above_that_mixture_meV_per_atom": 34}, "structure": {"cell": {"a": 8.223, "b": 8.242, "c": 8.581, "alpha": 61.38, "beta": 61.39, "gamma": 60.1}, "sites": [["Mn", "1a", 0, 0, 0], ["V", "1a", 0.2933, 0.2833, 0.1342], ["V", "1a", 0.5073, 0.5082, 0.482], ["V", "1a", 0.7858, 0.7793, 0.651], ["P", "1a", 0.1148, 0.389, 0.8166], ["P", "1a", 0.1772, 0.892, 0.3104], ["P", "1a", 0.3917, 0.6781, 0.8166], ["P", "1a", 0.6241, 0.1767, 0.3096], ["P", "1a", 0.6768, 0.1119, 0.819], ["P", "1a", 0.8941, 0.6196, 0.3125], ["O", "1a", 0.0198, 0.8281, 0.4922], ["O", "1a", 0.0969, 0.4652, 0.2751], ["O", "1a", 0.1302, 0.1875, 0.8401], ["O", "1a", 0.1351, 0.398, 0.9803], ["O", "1a", 0.162, 0.0922, 0.289], ["O", "1a", 0.1666, 0.8768, 0.1448], ["O", "1a", 0.1857, 0.8335, 0.8483], ["O", "1a", 0.2719, 0.4515, 0.6346], ["O", "1a", 0.3794, 0.737, 0.3317], ["O", "1a", 0.4165, 0.481, 0.9694], ["O", "1a", 0.4476, 0.6496, 0.6297], ["O", "1a", 0.4623, 0.1707, 0.2724], ["O", "1a", 0.4857, 0.1155, 0.9815], ["O", "1a", 0.5458, 0.7512, 0.7926], ["O", "1a", 0.5497, 0.3765, 0.3359], ["O", "1a", 0.6383, 0.2768, 0.6389], ["O", "1a", 0.6536, 0.0144, 0.4905], ["O", "1a", 0.7397, 0.549, 0.3336], ["O", "1a", 0.7529, 0.9132, 0.7864], ["O", "1a", 0.8166, 0.1682, 0.1458], ["O", "1a", 0.8349, 0.6448, 0.5003], ["O", "1a", 0.8358, 0.1286, 0.8475], ["O", "1a", 0.8673, 0.8184, 0.1561], ["O", "1a", 0.9107, 0.5457, 0.7993]], "relaxed_in": "r²SCAN+U (U = 1.7 eV on Mn and 1 eV on V)", "before_relaxation": {"source": "a calculated one from the Materials Project", "space_group": "R3", "cell": {"a": 8.507, "c": 21.575}, "sites": [["Mn", "3a", 0, 0, 0], ["V", "3a", 0, 0, 0.2171], ["V", "3a", 0, 0, 0.4968], ["V", "3a", 0, 0, 0.7146], ["P", "9b", 0.0041, 0.7172, 0.6068], ["P", "9b", 0.053, 0.3853, 0.773], ["O", "9b", 0.0262, 0.8317, 0.5484], ["O", "9b", 0.029, 0.8358, 0.265], ["O", "9b", 0.0317, 0.1965, 0.7673], ["O", "9b", 0.04, 0.2052, 0.0476], ["O", "9b", 0.1628, 0.6987, 0.3315], ["O", "9b", 0.1681, 0.4729, 0.1148], ["O", "9b", 0.1686, 0.4737, 0.8312], ["O", "9b", 0.1724, 0.6974, 0.6108]]}}, "notes_on_the_results": {"notes": ["DFT reaches this structure both by itself and after a learned potential has taken the relaxation's first steps. No distortion of lower symmetry was looked for, except any that an order of spins or orbitals brings, so the crystal may be unstable against one.", "The crystal's relaxation began in space group R3 with 34 atoms in the primitive cell, and didn't keep that symmetry.", "Through its 6 O, Mn shares corners with 6 P. Through its 6 O, each V shares corners with 6 P. Through its 4 O, each P shares corners with 1 Mn and 3 V.", "No other structure of this formula was found to lie lower.", "The magnetic order is undecided, since the lowest states are too close to rank with confidence.", "Occupations of the d shells' natural orbitals, out of 1 for each spin, with U = 1.7 eV on Mn and 1 eV on V: Mn, majority 0.99 × 3, 0.45 × 2 and minority 0.30 × 2, 0.13, 0.12 × 2; V3, 0.34 × 2, 0.29, 0.28 × 2 in both spins; V2, majority 0.34 × 2, 0.30, 0.29, 0.28 and minority 0.34 × 2, 0.28, 0.27 × 2; V1, majority 0.97, 0.33, 0.28, 0.22, 0.21 and minority 0.29, 0.27, 0.17 × 2, 0.11.", "The electrons with a U may settle in several states, and this is the lowest that a search found in this cell. The orbitals with a U have less symmetry than the starting structure, and the atoms were free to follow.", "The band gap is indirect, from a point near k = (−0.24, 0.47, 0.21) to the zone-boundary point k = (0.5, 0, 0.5). Both edges of the gap belong to the majority spin. The least direct gap within one spin lies at the zone-boundary point k = (0, 0.5, 0.5). Here k is in the reciprocal axes of the conventional cell."]}, "run_times": {"relaxation_and_ground_state": ["The learned potential PET-OMat, first guess at the structure, which DFT may not use (34 atoms): 24 s on 4 vCPUs (AMD EPYC).", "r²SCAN+U single point, 33 runs: from 15 s (34 atoms, 3×3×3 k-mesh, spin-polarised) to 8.0 min (68 atoms, 32 k-points, spin-polarised, light settings) on 16 vCPUs (AMD EPYC), summing to 75 min.", "r²SCAN+U search for the lowest filling of the orbitals, 3 runs (34 atoms, spin-polarised, light settings): from 5.0 min (8 k-points) to 9.2 min (9 k-points) on 4 vCPUs (AMD EPYC), summing to 21 min.", "r²SCAN+U search for the lowest filling of the orbitals (68 atoms, 4 k-points, spin-polarised, light settings): 64 s on 16 vCPUs (AMD EPYC).", "r²SCAN+U relaxation, 7 runs: from 32 s (34 atoms, 4×4×4 k-mesh, 8 steps) to 14 min (68 atoms, 24 k-points, spin-polarised, 11 steps) on 16 vCPUs (AMD EPYC), summing to 46 min.", "r²SCAN+U single point with band energies, 3 runs (34 atoms, 120 k-points, spin-polarised): from 1.7 min (bands at 15 k-points) to 3.9 min (bands at 231 k-points) on 16 vCPUs (AMD EPYC), summing to 8.7 min.", "Together these used 37 vCPU-hours."]}}